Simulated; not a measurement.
{"what": "the Br 3d, Si 2p and O 1s XPS lines at a defect", "defect": "a dangling bond on Si, backed by one Ge, one O and one Si", "passivant": "Br", "place": "0.6 Å into the Si₀.₇₅Ge₀.₂₅ from interface 1, the upper (001) face of Si₀.₇₅Ge₀.₂₅ under SiO₂", "stack": "HfO₂/SiO₂ on Si₀.₇₅Ge₀.₂₅(001)", "series": ["XPS lines: one dangling bond's passivants (at H102, a dangling bond on Si, backed by one Ge, one O and one Si) in a stack of HfO₂/SiO₂ on Si₀.₇₅Ge₀.₂₅(001), by the passivant", "XPS lines: Br on the dangling bonds in a stack of HfO₂/SiO₂ on Si₀.₇₅Ge₀.₂₅(001)", "XPS lines: Br, at the dangling bond that H102 leaves in a stack of HfO₂/SiO₂ on Si(001), and in stacks of the same bonding, by the channel's share of Ge"], "model": "The clean cell has 289 atoms and is 10.9 × 10.9 Å in the plane. It repeats 16 Å of Si₀.₇₅Ge₀.₂₅, 6 Å of amorphous SiO₂, 10 Å of amorphous HfO₂ and 6 Å of amorphous SiO₂, with no vacuum. The cell is a periodic stack of 16 Å of Si₀.₇₅Ge₀.₂₅(001), at Si's r²SCAN lattice in the plane, and 10 Å of amorphous HfO₂, of about 9.5 g/cm³, with 6 Å of amorphous SiO₂ between them on each side. The alloy is ordered, and its outermost plane on each face is all Si. The channel's two faces have 24 Si–O and 4 Si–H bonds, and 2 Si–Si between their own atoms. The film has just enough oxygen to close every shell. The learned potentials NEP89 and PET-MAD melted the film and cooled it over about 160 ps, with restraints that kept the faces' chosen bonds, the layers and a small dipole, and kept it from crystallising. It was chosen from several such quenches for a clean gap and a weak field in the channel, in r²SCAN, as HfO₂/SiO₂ on Si(001), whose elements were then changed. r²SCAN made and undid 12 defects in it, to let it settle, and relaxed its atoms and its period. A real interface has many local structures, and this is only one model.", "method": "XPS binding energies by ΔSCF in VASP 6.6.1, with plane waves to 420 eV and PAW potentials, in the screened hybrid HSE06, the meta-GGA r²SCAN and the GGA PBEsol, each self-consistent. A binding energy is the total energy with one core electron taken from one atom, less the ground state's, with the atoms held. The valence electrons relax about the hole. The hole is spherical and has no spin, and the other core electrons are frozen, so there are no multiplets, spin–orbit splittings, satellites or widths. The structures were relaxed beforehand in our DFT code's HSE06. The runs have the one k-point (¼, ¼, ¼). The electron leaves the cell, and the hole's periodic images are removed by this study's own solution of Komsa and Pasquarello's model, with the layers' calculated optical permittivities. That leaves a lone hole at its nearest interface, with the thick layer on each side going on for ever, and with any layer of under 8.5 Å between them as it is. No layer has free carriers. The defect has the lowest form that a search found near its site, from starts that were built by rule or proposed by learned potentials. It's named as it was built, and its bonds show what it became. Only a few of the added and near atoms have a hole. Most near ones were picked for a bond to an added atom or for the largest change of their potential in our DFT code, so they aren't typical. Each charge has the spin that a search for lower electronic states found in our DFT code, and keeps it with the hole. Of the charges that stayed at the defect, those given are up to three that HSE06 has lowest as the Fermi level crosses the gap of Si₀.₇₅Ge₀.₂₅, with the one at its top, and the neutral one of a bare O vacancy. None under −4 was tried, and those over +4 only for some impurities and added protons. The defect's own images are removed by that model too, with static permittivities, and its cell is lined up with the clean stack at the far atoms. The PAW files are Br_GW, Ge_d_GW, H, Hf_sv_GW, O and Si_GW. VASP's warning from BRMIX comes once, as a charged cell's run starts from neutral atoms' densities, and is harmless there. Where mixing didn't settle, a run went on by direct minimisation, and any error from FEXCP is that first try's.", "known_errors": "Against measurements, this study's HSE06 values (r²SCAN's at metals) were off on average by 0.32 eV (28.4%) in 55 shifts of atoms at interfaces or defects (with the right sign in 50 of the 51 of 0.3 eV or more), 0.33 eV (12.1%) in 16 shifts between layers (with the right sign in 16 of the 16 of 0.3 eV or more) and 0.42 eV (42% of a typical shift of 1 eV) in 38 lines counted from another element's or from a metal's Fermi level. Our marks are 25% with nine right signs in ten for each of the first two groups, and 0.5 eV for the third. By those, the first misses. Without GeO₂'s values, whose miss led us to change Ge's PAW file, the first group was 0.29 eV (26.6%) off, and the first misses. 49 more measured values have no calculated one. A measured peak's assignment to a bonding is itself often inferred, and some were measured on another shell, as Ga's and Ge's 3d. Of the shifts in the first two groups, Si's 36 were 0.20 eV (10.8%) off; O's 12 were 0.50 eV (32.1%) off. As a test of the frozen core, HSE06's shifts between gas molecules were set against all-electron ΔSCF in PySCF: Br 3d wasn't tested; Si 2p was, on average over 5 shifts, 0.26 eV (12%) too large; O 1s was, on average over 15 shifts, 0.02 eV (1%) off. In r²SCAN, a cell of twice the area moved six shifts in three clean stacks by up to 0.04 eV (4% of a shift of 1 eV), and a 4 × 4 mesh of k-points by up to 0.01. A shift between two layers includes this model's interface dipole. Its error can only be judged from the band offsets, which have the functional's own error too. In our DFT code's HSE06 its barrier for holes from amorphous HfO₂ into amorphous SiO₂, as a mean over its interfaces, is 0.54 eV (53%) under the median of 2 laboratories' measurements. Over this study's defects the size checks average 0.02, 0.03 and 0.07 eV at charges 0, ±1 and ±2 (about 9, 3 and 6% of the initial-state changes), though far-reaching forms have none. At ±3 and ±4, where few have one, the correction for the defect's images averages 0.4 eV (25%). No higher charge has one, so those are the least sure. ", "notes": ["A hole and its periodic images can pull an empty level under the filled ones, and the lowest state then has electrons in that level, which sudden photoemission need not put there. Where that happened or was likely, or the run didn't settle, the value is instead that of the state which direct minimisation reaches from the ground state's orbitals, with no empty bands, of which VASP warns. That is so in r²SCAN and PBEsol for O212 in the clean stack, O247 in the clean stack and O142 in the clean stack."], "conventions": "A shift is positive where the binding energy is higher, and counts from a layer's mean line in the clean stack: Si 2p from that of the Si₀.₇₅Ge₀.₂₅ and O 1s from that of the amorphous SiO₂ between interfaces 1 and 2. A mean line is that of the layer's regular inner atoms, with their mean initial state and the mean screening of up to three of them. A shift's initial-state part is that of the core's Kohn–Sham level in the ground state, and its final-state part is the rest, which comes from how the hole is screened. Each binding energy is calculated as a difference from the same line in a gas, and put on an absolute scale by the measured Br 3d₅/₂ at 77.19 eV in HBr (as given in Jolly and Perry, Lawrence Berkeley Laboratory report LBL-2565, 1974, on an old scale that is probably about 0.2 eV low), Si 2p at 107.3 eV in SiH₄ (as given in Ozaki, arXiv:1607.05544, 2016) and O 1s at 539.9 eV in H₂O (as given in Huang, J. Chem. Theory Comput., 20, 7990, 2024). A shift uses no measured value. The valence edge of Si₀.₇₅Ge₀.₂₅ is its bulk's, at the layer's middle in the clean stack, in each functional's own bands, and a crystal's includes spin–orbit coupling. Its distance from this cell's last filled level is our DFT code's, with r²SCAN's for PBEsol. A measurement from the Fermi level is higher by that level's height over the edge. An IAO charge is an atom's charge in our DFT code's intrinsic atomic orbitals, in HSE06, without the hole. Atoms keep their numbers in the clean stack. A depth counts from the plane that divides two layers, which an interface's own atoms can lie on either side of. Interface 1 is the upper (001) face of Si₀.₇₅Ge₀.₂₅ under SiO₂. Interface 2 is the first interface of SiO₂ with HfO₂. Interface 3 is the second interface of SiO₂ with HfO₂. Interface 4 is the lower (001) face of Si₀.₇₅Ge₀.₂₅ under SiO₂. Added atoms follow the last. A change is an atom's binding energy with the defect, less its own in the clean stack. Places in Å count from the defect's centre, with z across the layers.", "mean_lines_of_the_clean_stack": [{"line": "Si 2p", "layer": "Si₀.₇₅Ge₀.₂₅", "inner_atoms": 48, "of_which_a_hole_counts_in_the_mean": 1, "shift_eV": "the zero", "Si 2p binding energy from the valence edge of Si₀.₇₅Ge₀.₂₅, eV": {"HSE06": 99.41, "r²SCAN": 99.54, "PBEsol": 99.83}, "standard_deviation_of_their_initial_state_shifts_in_PBEsol_eV": 0.08, "slope_of_the_layer's_initial_state_shifts_along_z_in_PBEsol_eV_per_nm": 0.04, "part of the line that is screening by the other layers, in the continuum model, eV": 0.02}, {"line": "Si 2p", "layer": "amorphous SiO₂ between interfaces 1 and 2", "inner_atoms": 9, "of_which_a_hole_counts_in_the_mean": 3, "shift_eV": {"HSE06": 3.74, "r²SCAN": 3.82, "PBEsol": 3.44}, "Si 2p binding energy from the valence edge of Si₀.₇₅Ge₀.₂₅, eV": {"HSE06": 103.14, "r²SCAN": 103.36, "PBEsol": 103.27}, "standard_deviation_of_their_initial_state_shifts_in_PBEsol_eV": 0.21, "slope_of_the_layer's_initial_state_shifts_along_z_in_PBEsol_eV_per_nm": -0.34, "part of the line that is screening by the other layers, in the continuum model, eV": -0.55}, {"line": "O 1s", "layer": "amorphous SiO₂ between interfaces 1 and 2", "inner_atoms": 14, "of_which_a_hole_counts_in_the_mean": 3, "shift_eV": "the zero", "O 1s binding energy from the valence edge of Si₀.₇₅Ge₀.₂₅, eV": {"HSE06": 532.23, "r²SCAN": 532.53, "PBEsol": 532.67}, "standard_deviation_of_their_initial_state_shifts_in_PBEsol_eV": 0.16, "slope_of_the_layer's_initial_state_shifts_along_z_in_PBEsol_eV_per_nm": -0.34, "part of the line that is screening by the other layers, in the continuum model, eV": -0.55}, {"line": "O 1s", "layer": "amorphous HfO₂", "inner_atoms": 27, "of_which_a_hole_counts_in_the_mean": 3, "shift_eV": {"HSE06": -1.34, "r²SCAN": -1.39, "PBEsol": -1.31}, "O 1s binding energy from the valence edge of Si₀.₇₅Ge₀.₂₅, eV": {"HSE06": 530.89, "r²SCAN": 531.14, "PBEsol": 531.36}, "standard_deviation_of_their_initial_state_shifts_in_PBEsol_eV": 0.23, "slope_of_the_layer's_initial_state_shifts_along_z_in_PBEsol_eV_per_nm": 0.02, "part of the line that is screening by the other layers, in the continuum model, eV": 0.01}, {"line": "Si 2p", "layer": "amorphous SiO₂ between interfaces 3 and 4", "inner_atoms": 8, "of_which_a_hole_counts_in_the_mean": 3, "shift_eV": {"HSE06": 3.93, "r²SCAN": 4.02, "PBEsol": 3.61}, "Si 2p binding energy from the valence edge of Si₀.₇₅Ge₀.₂₅, eV": {"HSE06": 103.34, "r²SCAN": 103.55, "PBEsol": 103.44}, "standard_deviation_of_their_initial_state_shifts_in_PBEsol_eV": 0.53, "slope_of_the_layer's_initial_state_shifts_along_z_in_PBEsol_eV_per_nm": -0.11, "part of the line that is screening by the other layers, in the continuum model, eV": -0.56}, {"line": "O 1s", "layer": "amorphous SiO₂ between interfaces 3 and 4", "inner_atoms": 16, "of_which_a_hole_counts_in_the_mean": 3, "shift_eV": {"HSE06": 0.05, "r²SCAN": 0.04, "PBEsol": 0.03}, "O 1s binding energy from the valence edge of Si₀.₇₅Ge₀.₂₅, eV": {"HSE06": 532.28, "r²SCAN": 532.57, "PBEsol": 532.7}, "standard_deviation_of_their_initial_state_shifts_in_PBEsol_eV": 0.33, "slope_of_the_layer's_initial_state_shifts_along_z_in_PBEsol_eV_per_nm": -0.11, "part of the line that is screening by the other layers, in the continuum model, eV": -0.55}], "the_same_atoms_in_the_clean_stack": [{"atom": "Si91", "place": "0.6 Å into the Si₀.₇₅Ge₀.₂₅ from interface 1", "bonds_angstrom": {"H102": 1.477, "O97": 1.66, "Si88": 2.32, "Ge81": 2.339}, "iao_charge": 0.69, "Si 2p shift, eV": {"HSE06": 0.95, "r²SCAN": 1.0, "PBEsol": 0.85}, "parts_of_PBEsol's_shift_eV": {"initial_state": 0.25, "final_state": 0.6}}, {"atom": "O97", "place": "0.1 Å into the Si₀.₇₅Ge₀.₂₅ from interface 1", "bonds_angstrom": {"Si94": 1.649, "Si91": 1.66}, "bond_angles_degrees": [144], "iao_charge": -0.89, "O 1s shift, eV": {"HSE06": -1.02, "r²SCAN": -0.99, "PBEsol": -0.98}, "parts_of_PBEsol's_shift_eV": {"initial_state": 0.07, "final_state": -1.05}}], "with_the_defect": [{"charge": "0", "net_spin_moment_mu_B": 0, "Fermi levels at which our DFT code's HSE06 has it lowest of the charges that stayed at the defect, in eV over the valence edge of Si₀.₇₅Ge₀.₂₅ where that layer comes nearest, in a gap of 0.91 eV": [0.0, 0.91], "place": "0.2 Å into the Si₀.₇₅Ge₀.₂₅ from interface 1", "new_bonds_angstrom": {"Si91–Br290": 2.25}, "atoms_with_a_hole": [{"atom": "Br290", "which": "added", "place": "0.5 Å into the amorphous SiO₂ from interface 1", "bonds_angstrom": {"Si91": 2.245}, "iao_charge": -0.2, "Br 3d₅/₂ binding energy from the valence edge of Si₀.₇₅Ge₀.₂₅, eV": {"HSE06": 68.83, "r²SCAN": 69.08, "PBEsol": 69.22}}, {"atom": "Si91", "which": "bonded to the added Br", "place": "0.8 Å into the Si₀.₇₅Ge₀.₂₅ from interface 1", "bonds_angstrom": {"O97": 1.65, "Br290": 2.245, "Si88": 2.305, "Ge81": 2.318}, "iao_charge": 0.78, "Si 2p shift, eV": {"HSE06": 1.59, "r²SCAN": 1.61, "PBEsol": 1.41}, "parts_of_PBEsol's_shift_eV": {"initial_state": 0.94, "final_state": 0.47}, "change_eV": {"HSE06": 0.64, "r²SCAN": 0.6, "PBEsol": 0.56}, "parts_of_PBEsol's_change_eV": {"initial_state": 0.7, "final_state": -0.14}}, {"atom": "O97", "which": "2.4 Å from the defect's centre", "place": "0.1 Å into the Si₀.₇₅Ge₀.₂₅ from interface 1", "bonds_angstrom": {"Si91": 1.65, "Si94": 1.665}, "bond_angles_degrees": [138], "iao_charge": -0.88, "O 1s shift, eV": {"HSE06": -0.85, "r²SCAN": -0.83, "PBEsol": -0.85}, "parts_of_PBEsol's_shift_eV": {"initial_state": 0.28, "final_state": -1.13}, "change_eV": {"HSE06": 0.17, "r²SCAN": 0.16, "PBEsol": 0.14}, "parts_of_PBEsol's_change_eV": {"initial_state": 0.21, "final_state": -0.07}}], "near_atoms_angstrom": {"Si91": [-0.76, -0.54, -0.63], "Br290": [0.76, 0.53, 0.64], "O97": [-1.81, -1.57, 0.09], "Ge81": [0.81, -1.69, -1.89], "Si88": [-1.95, 1.17, -1.63], "O129": [-1.6, 0.24, 2.53], "O272": [0.27, -1.76, 2.61], "O101": [2.27, -2.41, 0.92], "Si217": [-1.16, -1.19, 3.17], "Si175": [-1.84, 1.83, 2.7], "O205": [-0.42, 2.61, 2.72], "Si119": [1.81, -2.31, 2.46], "O103": [1.81, 3.19, 1.22], "Si84": [3.46, 1.26, -1.46], "Si94": [-2.95, -2.71, -0.36], "Si92": [2.52, 3.16, -0.3], "Si275": [0.51, 3.75, 2.04], "Ge73": [-0.62, -3.09, -3.18], "Ge80": [-3.35, -0.22, -3.01]}, "PBEsol's initial-state changes of the near atoms' lines, with no hole, eV": {"Si91 2p": 0.7, "O97 1s": 0.21, "Ge81 2p": 0.02, "Si88 2p": 0.06, "O129 1s": -0.04, "O272 1s": -0.07, "O101 1s": 0.0, "Si217 2p": -0.03, "Si175 2p": 0.01, "O205 1s": -0.04, "Si119 2p": -0.01, "O103 1s": -0.06, "Si84 2p": 0.04, "Si94 2p": 0.13, "Si92 2p": 0.0, "Si275 2p": -0.02, "Ge73 2p": 0.0, "Ge80 2p": 0.02}}], "agreement_of_the_functionals_on_the_changes": {"margin": 0.1, "all methods": {"on_each_atom's_sign": {"agree": 2, "disagree": 0}, "on_each_pair's_order": {"agree": 1, "disagree": 0}}, "r²SCAN against HSE06": {"on_each_atom's_sign": {"agree": 2, "disagree": 0}, "on_each_pair's_order": {"agree": 1, "disagree": 0}, "mean_difference": -0.025, "mean_absolute_difference_as_percent_of_the_mean_size": 6.2, "mean_absolute_difference_in_changes_between_atoms_as_percent_of_their_mean_size": 6.4}, "PBEsol against HSE06": {"on_each_atom's_sign": {"agree": 2, "disagree": 0}, "on_each_pair's_order": {"agree": 1, "disagree": 0}, "mean_difference": -0.055, "mean_absolute_difference_as_percent_of_the_mean_size": 13.6, "mean_absolute_difference_in_changes_between_atoms_as_percent_of_their_mean_size": 10.6}}, "median minutes for one hole on 32 CPUs, with each functional starting from the last one's orbitals": {"PBEsol": 14.6, "r²SCAN": 12.4, "HSE06": 81.7}, "run_times": ["single points of the ground state in VASP, in PBEsol, then r²SCAN, then HSE06, 2 runs (289 atoms): 5,301 to 8,913 s each on 32 vCPUs (AMD EPYC).", "single points with a core hole in VASP, in PBEsol, then r²SCAN, then HSE06, 21 runs (289 atoms): 3,864 to 10,759 s each on 32 vCPUs (AMD EPYC, Intel Xeon).", "single points with a core hole and no empty bands in VASP, from PBEsol's ground state, in PBEsol, then r²SCAN, 3 runs (289 atoms): 1,570 to 3,064 s each on 32 vCPUs (AMD EPYC, Intel Xeon)."]}